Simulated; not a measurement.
{"formula": "Ag2CdSnS4", "space_group": "I-42m", "property": "second-order optical susceptibility", "method": {"name": "r²SCAN perturbation theory to third order, for the electrons at low frequency with the ions held, on the structure from r²SCAN+rVV10", "program": "The DFT code, with our own scripts for the figures over directions", "known_error": "The error of these figures isn't known, since our tests against measurement counted no such run."}, "notes": ["The response has local fields but no excitons, and keeps r²SCAN's own gap, which is about 0.7 eV on its k-mesh, though a mesh can miss the band edges.", "A direction in square brackets is a lattice vector's.", "The values leave out spin–orbit coupling.", "The remaining notes are on the crystal's structure and ground state.", "r²SCAN+rVV10 puts Cu's and Ag's filled d levels too high, so such a compound's gap is typically 0.6 to 1.1 eV too narrow, and can close."], "caution": "Some of these results are doubtful; see the notes after them.", "values": {"powder_d_pm_per_V": null, "largest_d_with_pump_and_harmonic_polarised_alike_pm_per_V": null}, "structure": {"cell": {"a": 5.705, "c": 11.887}, "sites": [["Ag", "4d", 0, 0.5, 0.25], ["Cd", "2a", 0, 0, 0], ["Sn", "2b", 0, 0, 0.5], ["S", "8i", 0.24, 0.24, 0.3784]], "relaxed_in": "r²SCAN+rVV10", "starting_structure": "a calculated one from the Alexandria database"}, "ground_state": {"method": "r²SCAN+rVV10", "program": "dft", "energy_above_hull_meV_per_atom": 13, "magnetic_order": "none"}, "notes_on_the_results": {"notes": ["This run failed a check, so its figures are only in these notes, as calculated, and aren't given as values. In r²SCAN+rVV10 the least direct gap is only 0.61 eV, which is too small for us to rely on a response of third order.", "d = χ⁽²⁾/2 in pm/V, with x, y and z along a, b and c: d₁₄ = −8.04, and symmetry gives the rest.", "Kurtz and Perry's root mean square over orientations, as for a powder, is 6.79 pm/V. With the pump and its harmonic polarised alike, d reaches 9.28 pm/V, along [221].", "The electrons' refractive index at low frequency is 2.616 for light polarised across c and 2.670 along it. Miller's ratio, the powder's d over the cube of the mean susceptibility of 5.94, is 0.032 pm/V.", "The remaining notes are on the crystal's structure and ground state.", "Another structure of this formula, one from OQMD in space group Pc, lies 7 meV per atom below the crystal."]}, "run_times": {"this_property": ["r²SCAN DFPT Raman tensors and χ⁽²⁾ with their ground state (8 atoms, 4×4×4 k-mesh, 7×7×7 k-mesh for the density and further k-points of its own for the field's response): 9.2 min on 16 vCPUs (AMD EPYC)."]}}